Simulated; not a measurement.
{"formula": "Na3Sr(BO3)2", "space_group": "P-3m1", "property": "electric field gradients and quadrupole couplings", "method": {"name": "r²SCAN", "program": "dft", "known_error": "In our tests on 74 crystals, none a known magnet or with a U, 83 quadrupole couplings lay typically 10% from the measured ones, but small ones can be far off, and in four salts with nearly degenerate d orbitals Fe's Mössbauer splittings were mostly 1.6 to 3 times too large."}, "notes": ["The gradients are for atoms at rest. Vzz is the tensor's principal value of largest size. A coupling is the size of eQVzz/h, for the isotope's tabulated quadrupole moment Q (Stone, IAEA, INDC(NDS)-0833, 2021). A site's number counts its element's sites in the structure's order.", "The gradients are those of the magnetic state, whose order, uneven filling of the orbitals or slight distortion can give a site a gradient or an asymmetry that the structure's symmetry forbids. Where it makes a site's atoms differ, the largest is given. An NQR line leaves out the hyperfine field of that order, which would split it.", "The remaining notes are on the crystal's structure and ground state.", "r²SCAN can give a metal moments that are too large, or that the real one lacks, and can choose the wrong order."], "caution": "The crystal's structure or ground state is in some doubt; see the notes after the results.", "structure": {"cell": {"a": 5.394, "c": 6.571}, "sites": [["Na", "1a", 0, 0, 0], ["Na", "2d", "1/3", "2/3", 0.1756], ["Sr", "1b", 0, 0, 0.5], ["B", "2d", "1/3", "2/3", 0.7606], ["O", "6i", 0.1873, 0.8127, 0.7655]], "relaxed_in": "r²SCAN", "starting_structure": "a guess, made by putting other elements into a known structure and scaling its cell"}, "values": {"sites": {"Na1": {"Vzz_1e21_V_per_m2": -0.53, "asymmetry": 0.0, "isotope": "23Na", "quadrupole_coupling_size_MHz": 1.34, "highest_NQR_line_MHz": 0.671}, "Na2": {"Vzz_1e21_V_per_m2": 1.41, "asymmetry": 0.0, "isotope": "23Na", "quadrupole_coupling_size_MHz": 3.55, "highest_NQR_line_MHz": 1.77}, "Sr": {"Vzz_1e21_V_per_m2": -11.0, "asymmetry": 0.0, "isotope": "87Sr", "quadrupole_coupling_size_MHz": 81.4, "highest_NQR_line_MHz": 13.6}, "B": {"Vzz_1e21_V_per_m2": 2.73, "asymmetry": 0.0, "Vzz_axis": "along c", "isotope": "11B", "quadrupole_coupling_size_MHz": 2.68, "highest_NQR_line_MHz": 1.34}, "O": {"Vzz_1e21_V_per_m2": -1.84, "asymmetry": 0.63, "isotope": "17O", "quadrupole_coupling_size_MHz": 1.14, "highest_NQR_line_MHz": 0.32}}}, "ground_state": {"method": "r²SCAN", "program": "dft", "energy_above_hull_meV_per_atom": 112, "magnetic_order": "ferromagnetic", "kind_of_order_is_decided_in_this_method": false}, "notes_on_the_results": {"notes": ["By Löwdin's projections, B's p orbital along the axis of Vzz holds 0.60 electrons, and the two across it 0.65 each on average. These counts move charge from anions to cations, so they compare only between sites with like neighbours, and to about 0.03 electron. In our tests an imbalance of under 0.2 electron followed the gradient poorly.", "At Na1, Na2, Sr and O, a coarser mesh of k-points may change the gradient by up to a quarter, or by 0.04 × 10²¹ V/m² where it is small.", "The remaining notes are on the crystal's structure and ground state.", "The crystal's relaxation moved far from the starting structure.", "The magnetic order is undecided, since a rougher run with opposed spins, which are slight within the atomic spheres, ended near or below parallel spins and wasn't followed up.", "The ground state's Fermi level lies about 0.5 eV below a gap of about 2.8 eV, with 1 hole between them for every 12 atoms. The crystal's carriers and moments are those of holes in its anions' p bands. A functional without exact exchange spreads such holes too far, and so can a hybrid on the same symmetric structure. A real crystal would probably trap them, on single anions or in bonds between two, and not be a magnetic metal."]}, "run_times": {"this_property": ["r²SCAN single point with electric field gradients, 2 runs (12 atoms, spin-polarised): 10 s (486 k-points) and 32 s (1,152 k-points) on 16 vCPUs (Intel Xeon).", "r²SCAN single point (12 atoms, 486 k-points, spin-polarised): 19 s on 16 vCPUs (Intel Xeon).", "Together these used 16 vCPU-minutes."]}}